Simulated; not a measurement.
{"series": "Groups on a site of S, in monolayer PdS₂", "what_changes": "what is put in", "about": "These values are gathered from the members' own records, and the series may have further members that aren't given here. A pair of members is compared in the methods that have both. The methods disagree on it if two put it in opposite orders, each by more than any stated margin, and it's otherwise too close to tell if one is within that margin. Signs are counted likewise. A percentage is null where the mean size is within the margin. Agreement between methods doesn't show that they're right.", "quantities": [{"quantity": "the neutral defect's formation energy, with every element from its own phase, in eV", "methods_and_checks": ["Plane-wave DFT, of single defects or pairs in free-standing monolayers, in cells of 72 to 252 sites at Γ, with no spin–orbit coupling. Each charge's lowest shape and spin was searched for, and charged cells are corrected to a lone defect. HSE06, r²SCAN+rVV10 and rev-vdW-DF2 are relaxed on their own lattices. The screened hybrid, whose exact exchange follows the sheet's screening, is a single point on HSE06's structure. X_Y is X on a site of Y, v a vacancy, ad an adatom and i an interstitial. The levels missed their lab check, by about 15% of the gap against 12 that were measured on substrates, and ordered those no better than chance. HSE06's type of doping was right in 24 of 26 cases. No formation energy was checked against a measurement."], "members": [{"member": "CH_S", "HSE06": 2.75, "r²SCAN+rVV10": 2.49, "rev-vdW-DF2": 2.4}, {"member": "NH_S", "HSE06": 1.01, "r²SCAN+rVV10": 0.82, "rev-vdW-DF2": 0.84}, {"member": "OH_S", "HSE06": -0.03, "r²SCAN+rVV10": -0.36, "rev-vdW-DF2": -0.34}, {"member": "O₂_S", "HSE06": -0.77, "r²SCAN+rVV10": -1.3, "rev-vdW-DF2": -1.35}], "agreement": {"margin": 0.1, "all methods": {"on_each_member's_sign": {"agree": 3, "disagree": 0, "too_close_to_tell": 1}, "on_each_pair's_order": {"agree": 6, "disagree": 0}}, "r²SCAN+rVV10 against HSE06": {"on_each_member's_sign": {"agree": 3, "disagree": 0, "too_close_to_tell": 1}, "on_each_pair's_order": {"agree": 6, "disagree": 0}, "mean_difference": -0.327, "mean_absolute_difference_as_percent_of_the_mean_size": 28.7, "mean_absolute_difference_in_changes_between_members_as_percent_of_their_mean_size": 9.4}, "rev-vdW-DF2 against HSE06": {"on_each_member's_sign": {"agree": 3, "disagree": 0, "too_close_to_tell": 1}, "on_each_pair's_order": {"agree": 6, "disagree": 0}, "mean_difference": -0.353, "mean_absolute_difference_as_percent_of_the_mean_size": 30.9, "mean_absolute_difference_in_changes_between_members_as_percent_of_their_mean_size": 10.9}}}, {"quantity": "the (+1/0) level, in eV above the middle of each method's own gap", "methods_and_checks": ["Plane-wave DFT, of single defects or pairs in free-standing monolayers, in cells of 72 to 252 sites at Γ, with no spin–orbit coupling. Each charge's lowest shape and spin was searched for, and charged cells are corrected to a lone defect. HSE06, r²SCAN+rVV10 and rev-vdW-DF2 are relaxed on their own lattices. The screened hybrid, whose exact exchange follows the sheet's screening, is a single point on HSE06's structure. X_Y is X on a site of Y, v a vacancy, ad an adatom and i an interstitial. The levels missed their lab check, by about 15% of the gap against 12 that were measured on substrates, and ordered those no better than chance. HSE06's type of doping was right in 24 of 26 cases. No formation energy was checked against a measurement."], "members": [{"member": "CH_S", "note": "HSE06's gap is 2.19 eV.", "HSE06": -0.98, "screened hybrid": -0.94, "r²SCAN+rVV10": -1.01, "rev-vdW-DF2": -1.0}, {"member": "NH_S", "note": "No such level was found in or near the gap."}, {"member": "OH_S", "note": "HSE06's gap is 2.19 eV. In HSE06 at the charge +1 the group has parted, so this level includes breaking its bond.", "HSE06": -0.78, "screened hybrid": -0.85, "r²SCAN+rVV10": -0.93, "rev-vdW-DF2": -0.93}, {"member": "O₂_S", "note": "No such level was found in or near the gap."}], "agreement": {"margin": 0.1, "all methods": {"on_each_member's_sign": {"agree": 2, "disagree": 0}, "on_each_pair's_order": {"agree": 0, "disagree": 0, "too_close_to_tell": 1}}, "screened hybrid against HSE06": {"on_each_member's_sign": {"agree": 2, "disagree": 0}, "on_each_pair's_order": {"agree": 0, "disagree": 0, "too_close_to_tell": 1}, "mean_difference": -0.015, "mean_absolute_difference_as_percent_of_the_mean_size": 6.2, "mean_absolute_difference_in_changes_between_members_as_percent_of_their_mean_size": 55.0}, "r²SCAN+rVV10 against HSE06": {"on_each_member's_sign": {"agree": 2, "disagree": 0}, "on_each_pair's_order": {"agree": 0, "disagree": 0, "too_close_to_tell": 1}, "mean_difference": -0.09, "mean_absolute_difference_as_percent_of_the_mean_size": 10.2, "mean_absolute_difference_in_changes_between_members_as_percent_of_their_mean_size": 60.0}, "rev-vdW-DF2 against HSE06": {"on_each_member's_sign": {"agree": 2, "disagree": 0}, "on_each_pair's_order": {"agree": 0, "disagree": 0, "too_close_to_tell": 1}, "mean_difference": -0.085, "mean_absolute_difference_as_percent_of_the_mean_size": 9.7, "mean_absolute_difference_in_changes_between_members_as_percent_of_their_mean_size": 65.0}}}, {"quantity": "the (0/-1) level, in eV above the middle of each method's own gap", "methods_and_checks": ["Plane-wave DFT, of single defects or pairs in free-standing monolayers, in cells of 72 to 252 sites at Γ, with no spin–orbit coupling. Each charge's lowest shape and spin was searched for, and charged cells are corrected to a lone defect. HSE06, r²SCAN+rVV10 and rev-vdW-DF2 are relaxed on their own lattices. The screened hybrid, whose exact exchange follows the sheet's screening, is a single point on HSE06's structure. X_Y is X on a site of Y, v a vacancy, ad an adatom and i an interstitial. The levels missed their lab check, by about 15% of the gap against 12 that were measured on substrates, and ordered those no better than chance. HSE06's type of doping was right in 24 of 26 cases. No formation energy was checked against a measurement."], "members": [{"member": "CH_S", "note": "HSE06's gap is 2.19 eV.", "HSE06": -0.12, "screened hybrid": -0.06, "r²SCAN+rVV10": -0.04, "rev-vdW-DF2": -0.02}, {"member": "NH_S", "note": "No such level was found in or near the gap."}, {"member": "OH_S", "note": "HSE06's gap is 2.19 eV.", "HSE06": 0.29, "screened hybrid": 0.3, "r²SCAN+rVV10": 0.21, "rev-vdW-DF2": 0.16}, {"member": "O₂_S", "note": "HSE06's gap is 2.19 eV.", "HSE06": 1.3, "screened hybrid": 1.26, "r²SCAN+rVV10": 1.06, "rev-vdW-DF2": 0.98}], "agreement": {"margin": 0.1, "all methods": {"on_each_member's_sign": {"agree": 2, "disagree": 0, "too_close_to_tell": 1}, "on_each_pair's_order": {"agree": 3, "disagree": 0}}, "screened hybrid against HSE06": {"on_each_member's_sign": {"agree": 2, "disagree": 0, "too_close_to_tell": 1}, "on_each_pair's_order": {"agree": 3, "disagree": 0}, "mean_difference": 0.01, "mean_absolute_difference_as_percent_of_the_mean_size": 6.4, "mean_absolute_difference_in_changes_between_members_as_percent_of_their_mean_size": 7.0}, "r²SCAN+rVV10 against HSE06": {"on_each_member's_sign": {"agree": 2, "disagree": 0, "too_close_to_tell": 1}, "on_each_pair's_order": {"agree": 3, "disagree": 0}, "mean_difference": -0.08, "mean_absolute_difference_as_percent_of_the_mean_size": 23.4, "mean_absolute_difference_in_changes_between_members_as_percent_of_their_mean_size": 22.5}, "rev-vdW-DF2 against HSE06": {"on_each_member's_sign": {"agree": 2, "disagree": 0, "too_close_to_tell": 1}, "on_each_pair's_order": {"agree": 3, "disagree": 0}, "mean_difference": -0.117, "mean_absolute_difference_as_percent_of_the_mean_size": 32.2, "mean_absolute_difference_in_changes_between_members_as_percent_of_their_mean_size": 29.6}}}]}